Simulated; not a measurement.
{"formula": "Eu3BiHf4O14", "space_group": "R-3m", "property": "electric field gradients and quadrupole couplings", "method": {"name": "r²SCAN", "program": "dft", "known_error": "In our tests on 74 crystals, none a known magnet or with a U, 83 quadrupole couplings lay typically 10% from the measured ones, but small ones can be far off, and in four salts with nearly degenerate d orbitals Fe's Mössbauer splittings were mostly 1.6 to 3 times too large."}, "notes": ["The gradients are for atoms at rest. Vzz is the tensor's principal value of largest size. A coupling is the size of eQVzz/h, for the isotope's tabulated quadrupole moment Q (Stone, IAEA, INDC(NDS)-0833, 2021, and for Bi arXiv:2503.19488). A site's number counts its element's sites in the structure's order. The gradients are calculated with harder PAW data than usual, which can change the gradients at elements other than Bi by about a tenth.", "Spin–orbit coupling is left out, which can move the gradients at and beside Eu, Bi and Hf. In our tests it moved some heavy elements' by next to nothing, and Bi's in Bi₂Se₃ by over half.", "The gradients are those of the magnetic state, whose order, uneven filling of the orbitals or slight distortion can give a site a gradient or an asymmetry that the structure's symmetry forbids. Where it makes a site's atoms differ, the largest is given. An NQR line leaves out the hyperfine field of that order, which would split it.", "The remaining notes are on the crystal's structure and ground state.", "r²SCAN puts Eu's filled 4f levels too high, which narrows the gap of a compound of divalent Eu or closes it, and its volume can be 5% too small. It also binds trivalent Eu too weakly, by about 0.6 eV for each Eu atom beyond its usual error, in our test against measurement.", "Beside the open 4f shell of trivalent Ce, Eu or Yb, the gap in r²SCAN usually opens at the 4f levels, and was 4 to 8 times too narrow in our tests on five oxides.", "r²SCAN can choose the wrong magnetic order, or give one to a crystal that really has none."], "caution": "Some of these results are doubtful; see the notes after them.", "values": {"sites": {"Eu": {"Vzz_1e21_V_per_m2": null}, "Bi": {"Vzz_1e21_V_per_m2": -27.7, "asymmetry": 0.0, "Vzz_axis": "along c (towards a neighbouring O)", "isotope": "209Bi", "quadrupole_coupling_size_MHz": 282, "highest_NQR_line_MHz": 47.1}, "Hf1": {"Vzz_1e21_V_per_m2": 27.0, "asymmetry": 0.0, "isotope": "177Hf", "quadrupole_coupling_size_MHz": 2203, "highest_NQR_line_MHz": 472}, "Hf2": {"Vzz_1e21_V_per_m2": 25.6, "asymmetry": 0.04, "isotope": "177Hf", "quadrupole_coupling_size_MHz": 2082, "highest_NQR_line_MHz": 446}, "O1": {"Vzz_1e21_V_per_m2": 2.3, "asymmetry": 0.0, "isotope": "17O", "quadrupole_coupling_size_MHz": 1.42, "highest_NQR_line_MHz": 0.426}, "O2": {"Vzz_1e21_V_per_m2": 3.16, "asymmetry": 0.89, "isotope": "17O", "quadrupole_coupling_size_MHz": 1.96, "highest_NQR_line_MHz": 0.526}, "O3": {"Vzz_1e21_V_per_m2": 2.84, "asymmetry": 0.9, "isotope": "17O", "quadrupole_coupling_size_MHz": 1.76, "highest_NQR_line_MHz": 0.473}}}, "structure": {"cell": {"a": 7.504, "c": 18.299}, "sites": [["Eu", "9d", 0.5, 0, 0.5], ["Bi", "3a", 0, 0, 0], ["Hf", "3b", 0, 0, 0.5], ["Hf", "9e", 0.5, 0, 0], ["O", "6c", 0, 0, 0.1269], ["O", "18h", 0.1386, 0.8614, 0.6948], ["O", "18h", 0.1397, 0.8603, 0.445]], "relaxed_in": "r²SCAN", "starting_structure": "a guess, made by putting other elements into another crystal's structure, and relaxing or resizing it with learned potentials"}, "ground_state": {"method": "r²SCAN", "program": "dft", "energy_above_hull_meV_per_atom": 13, "magnetic_order": "ferromagnetic", "kind_of_order_is_decided_in_this_method": false}, "notes_on_the_results": {"notes": ["In 10²¹ V/m², Vzz comes out as −15.8 (asymmetry 0.06) at Eu. That isn't given as a value, since the f shell isn't half full, and this calculation can't be relied on for which of its orbitals are filled.", "By Löwdin's projections, Bi's p orbital along the axis of Vzz holds 0.51 electrons, and the two across it 0.47 each on average. These counts move charge from anions to cations, so they compare only between sites with like neighbours, and to about 0.03 electron. In our tests an imbalance of under 0.2 electron followed the gradient poorly.", "Where the asymmetry is near 1, Vzz's sign and axis say little.", "The remaining notes are on the crystal's structure and ground state.", "Its Eu has a moment of about 6 μB, which marks it as trivalent, or nearly so. The real trivalent ion has no moment in its ground state, since its orbital moment, which is left out here, cancels its spin. r²SCAN also puts its one empty majority-spin 4f level at or just above the Fermi level, which closes any real gap or makes it far too narrow.", "The magnetic order is undecided, since the lowest states are too close to rank with confidence.", "The gap depends on the order: in r²SCAN and on the same k-points, another state, with opposed spins and no net moment, has a gap that is 0.09 eV wider."]}, "run_times": {"this_property": ["r²SCAN single point with electric field gradients (22 atoms, 128 k-points, spin-polarised, 800 eV cutoff): 2.1 min on 16 vCPUs (Intel Xeon).", "r²SCAN single point (22 atoms, 128 k-points, spin-polarised): 96 s on 16 vCPUs (Intel Xeon).", "Together these used 60 vCPU-minutes."]}}